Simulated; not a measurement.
{"formula": "Ba2CaRe2N6", "space_group": "C2/m", "property": "band gap", "method": {"name": "HSE06, without phonons or spin–orbit coupling, but for the values that name the coupling", "program": "dft", "known_error": "In our tests on 150 semiconductors to which it gave 1 to 4 eV, HSE06 missed the measured gap by 0.3 eV on average, and was up to about 1 eV too narrow in ionic ones."}, "notes": ["HSE06's band edges were sought on its k-mesh, at points where the ground state's bands lie at or near their edges, and where its own levels pointed to a narrower gap. So a place that symmetry doesn't fix is usually taken from those bands, and is only rough.", "The change that spin–orbit coupling makes to the gap is from HSE06 made self-consistent with it.", "Coordinates of k are in the reciprocal axes of the conventional cell."], "values": {"band_gap_eV": 2.85, "gap_type": "indirect", "valence_top_at": "near k = (0.25, 0, 0)", "conduction_bottom_at": "near k = (0, 0.54, 0)", "least_direct_gap_eV": 3.04, "least_direct_gap_at": "zone-boundary point k = (0.5, 0.5, 0)", "band_gap_with_spin_orbit_eV": 2.82, "least_direct_gap_with_spin_orbit_eV": 2.99}, "structure": {"cell": {"a": 10.776, "b": 6.174, "c": 7.231, "beta": 122.06}, "sites": [["Ba", "4i", 0.2123, 0, 0.6974], ["Ca", "2a", 0, 0, 0], ["Re", "4i", 0.4646, 0, 0.2953], ["N", "4i", 0.2706, 0, 0.1375], ["N", "8j", 0.0513, 0.2617, 0.2814]], "relaxed_in": "r²SCAN", "starting_structure": "a calculated one from the Alexandria database"}, "ground_state": {"method": "r²SCAN", "program": "dft", "energy_above_hull_meV_per_atom": 0, "band_gap_eV": 2.0, "band_gap_with_spin_orbit_eV": 1.97, "magnetic_order": "none"}, "run_times": {"this_property": ["HSE06 single point with band energies, 2 runs (11 atoms): 9 s (3×3×3 k-mesh, bands at 3 k-points) and 32 s (48 k-points, bands at 8 k-points) on 16 vCPUs.", "HSE06+SOC single point with band energies (11 atoms, 3×3×3 k-mesh, bands at 3 k-points): 66 s on 16 vCPUs (AMD EPYC).", "Together these used 29 vCPU-minutes."]}}